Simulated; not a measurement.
{"formula": "Ca3Zn2Si4", "space_group": "C2/m", "property": "optical response and colour of a metal", "method": {"name": "r²SCAN", "program": "dft", "known_error": "In our tests on 21 metals, its reflectance near 633 nm missed the measured one by 4 percentage points in the median, but by 19 to 28 in copper, TiN and AuAl₂, and in an earlier test by 38 in VN."}, "notes": ["The spectrum is that of independent particles, without local fields or spin–orbit coupling. The free electrons' damping isn't calculated, but taken as 0.1 eV. The transitions between bands are smeared by 0.1 eV, and their lifetimes, which would smooth peaks and dips, are left out.", "A reflectance is a flat surface's at normal incidence, and the colour is that of its mirror reflection in daylight. They and ε are means over polarisations. The film is free-standing and has that mean ε, and the sunlight is AM1.5G. The sphere is far smaller than the wavelength, and a value for a range is a mean over photon energy. The dip is the lowest clear local minimum from 390 to 750 nm, and its place is only rough.", "The lowest plasmon is taken as the first energy at which ε₁ rises through zero with an ε₂ under 2, or under 5 if that zero is sharp. The strongest peak of energy loss can lie far higher. Over 8 eV ε₁ often grazes zero, so the plasmon can be many eV wide, and another zero could have counted. Its energy hasn't been tested against measurement."], "caution": "The crystal's structure or ground state is in some doubt; see the notes after the results.", "values": {"unscreened_plasma_energy_of_free_electrons_eV": 2.72, "least_unscreened_plasma_energy_over_polarisations_eV": 1.29, "polarisation_of_plasmon_and_onset": "in the direction in which the crystal conducts best", "lowest_plasmon_eV": 13.94, "interband_onset_eV": null, "reflectance_percent": {"450 nm": 42, "550 nm": 43, "633 nm": 39, "650 nm": 39}, "permittivity_at_633_nm": {"ε1": 11, "ε2": 12}, "dip_in_reflectance": {"wavelength_nm": 410, "reflectance_percent": 40}, "interband_ε2": {"0.5 eV": 17, "0.75 eV": 19, "1 eV": 20, "1.25 eV": 12, "1.5 eV": 10, "2 eV": 12, "3 eV": 12, "5 eV": 7.2}, "colour_CIELAB": {"L*": 71, "a*": -5, "b*": -1, "C*": 5}, "sunlight_absorbed_by_an_opaque_piece_percent": 56, "daylight_through_a_10_nm_film_percent": 29, "width_of_hyperbolic_range_eV": 0.14, "absorption_of_a_small_sphere_in_water_um2_per_um3": {"400 to 700 nm": 12, "700 to 1350 nm": 7.1}, "mean_interband_ε2_from_800_to_2500_nm": 16}, "structure": {"cell": {"a": 11.157, "b": 4.128, "c": 8.236, "beta": 97.66}, "sites": [["Ca", "2a", 0, 0, 0], ["Ca", "4i", 0.3376, 0, 0.3307], ["Zn", "4i", 0.3871, 0, 0.7168], ["Si", "4i", 0.0585, 0, 0.3904], ["Si", "4i", 0.2811, 0, 0.9459]], "relaxed_in": "r²SCAN", "starting_structure": "a calculated one from the Open Quantum Materials Database"}, "ground_state": {"method": "r²SCAN", "program": "dft", "energy_above_hull_meV_per_atom": 6, "magnetic_order": "none"}, "notes_on_the_results": {"notes": ["The free electrons' plasma energy is 2.72 eV (3.7 along b, 2.6 at 18° from a and 1.3 at 26° from c). The plasmon is given for light polarised in the direction in which the crystal conducts best. That polarisation's ε₁ first rises through zero at 1.27 eV, but with an ε₂ of 10 that is too damped to count as a plasmon. The lowest zero that is sharp, or has little loss, is the plasmon at 13.94 eV.", "Up to 8 eV, the mean ε₂ of the transitions between bands has local peaks of 22 at 0.9 eV, 18 at 2.4 eV and 15 at 3.4 eV. For light polarised in the direction in which the crystal conducts best, the ε₂ of the transitions between bands is already over 1 at 0.3 eV, the lowest energy that is looked at, so no onset is given. A clear window, in which it stays under 1 just above the plasmon, is looked for only where the plasmon lies under 5 eV.", "At 633 nm, by axis, ε is 5.4 + 7.8i at 39° from a, 9.8 + 14i along b and 17 + 13i at 31° from c. Depending on the polarisation, the reflectance runs from 32 to 44%, a contrast of 13 points by the unrounded values.", "Between 0.5 and 5 eV, a small sphere of it in water absorbs with its most prominent peak at 1.28 eV, where its cross-section for each volume is 8.8 μm² per μm³ and ε is 0.39 + 10i for the polarisation that absorbs most. By 5 eV that cross-section has risen further, to 64. The sphere's plasmon needs ε₁ near −3.5 and a small ε₂.", "From 0.31 eV to 0.45 eV the crystal is hyperbolic: ε₁ is negative for one polarisation and positive for another, and in both larger in size than ε₂. The loss matters least at 0.33 eV, where ε is −82 + 60i along b and 12 + 8.0i at 25° from c. Its lower end is set by the positive ε₁, and just beyond it ε is 9.4 + 9.5i at 24° from c. Its upper end is set by the negative ε₁, and just beyond it ε is −35 + 36i along b.", "The remaining notes are on the crystal's structure and ground state.", "The crystal lies 6 meV per atom above another structure of this formula, one from our own calculations in space group P-62m."]}, "run_times": {"this_property": ["r²SCAN single point with independent-particle optics (9 atoms, 384 k-points, 69 empty bands, k·p interpolation between the k-points): 11 min on 16 vCPUs (AMD EPYC)."]}}